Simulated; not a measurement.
{"formula": "CdZnSe2", "space_group": "R3m", "property": "self-trapping of a carrier as a small polaron", "of": {"carrier": "hole"}, "method": {"name": "r²SCAN+rVV10 supercell at one k-point, searched from several distortions in PBEsol, with the carrier's self-interaction avoided by taking its energy from an orbital of the distorted, neutral cell and its forces from a run with a twentieth of it", "program": "VASP 6.6.1, with our DFT code for the permittivities", "known_error": "In 34 cases in oxides and halides, of which only three were free holes, it agreed with measurement on whether a carrier traps itself."}, "notes": ["A starting distortion around a single atom was calculated for Se, and for no other element.", "The remaining notes are on the crystal's structure and ground state.", "The gap in r²SCAN+rVV10 is typically 20 to 30% too narrow, by our tests."], "values": {"trapping_energy_eV": 0.0}, "structure": {"cell": {"a": 4.135, "c": 20.51}, "sites": [["Cd", "3a", 0, 0, 0], ["Zn", "3a", 0, 0, 0.4974], ["Se", "3a", 0, 0, 0.1282], ["Se", "3a", 0, 0, 0.6161]], "relaxed_in": "r²SCAN+rVV10", "starting_structure": "a calculated one from the Materials Project"}, "ground_state": {"method": "r²SCAN+rVV10", "program": "our DFT code", "energy_above_hull_meV_per_atom": 27, "magnetic_order": "none"}, "notes_on_the_results": {"notes": ["The supercell has 48 atoms, and its images lie 11.0 Å apart. In that cell, at one mean-value k-point, away from Γ, VASP relaxed four starting distortions with PBEsol, in which none bound the hole, and then the likeliest of them with r²SCAN+rVV10. In r²SCAN+rVV10, at that k-point, the undistorted cell's highest filled orbital is 81% on Se, 12% on Cd and 7% on Zn, counting only what lies within spheres about the atoms.", "No self-trapped hole was found. From the likeliest starting structure it spread too far to count as localised in both functionals, even when the forces that it exerts on the atoms were artificially increased. So the trapping energy is given as 0. A large polaron, wider than the cell, isn't ruled out.", "The remaining notes are on the crystal's structure and ground state.", "Another structure of this formula, one built by analogy in space group I-42d, lies 23 meV per atom below the crystal."]}, "run_times": {"this_property": ["Our DFT code, r²SCAN single point, 2 runs (4 atoms): 5 s (108 k-points) and 7 s (392 k-points) on 4 vCPUs (AMD EPYC).", "Our DFT code, r²SCAN single point with band energies, 2 runs (4 atoms, 108 k-points): 4 s (bands at 3 k-points) and 7 s (bands at 68 k-points) on 4 vCPUs (AMD EPYC).", "Our DFT code, r²SCAN DFPT Γ-point phonons, permittivity and Born charges with their ground state (4 atoms, 256 k-points, 864-point k-mesh for the density and further k-points of its own for the field's response): 17 s on 16 vCPUs (AMD EPYC).", "pydefect, finite-size charge corrections: 2 s on 4 vCPUs (AMD EPYC)."]}}